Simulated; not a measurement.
{"formula": "HfTe2", "space_group": "P-3m1", "property": "band gap", "method": {"name": "HSE06, without phonons or spin–orbit coupling, but for the values that name the coupling", "program": "dft", "known_error": "In our tests HSE06 closed several narrow gaps, of up to 0.3 eV, and an optical one of 0.75 eV. A zero can also be false where the real crystal has a lower symmetry."}, "notes": ["The calculation keeps the crystal's symmetry, so it could miss a gap that needs orbitals or charges to order, or atoms to pair."], "structure": {"cell": {"a": 3.977, "c": 6.757}, "sites": [["Hf", "1a", 0, 0, 0], ["Te", "2d", "1/3", "2/3", 0.258]], "relaxed_in": "r²SCAN+rVV10", "starting_structure": "a calculated one from the Materials Project"}, "values": {"band_gap_eV": 0.0, "band_gap_with_spin_orbit_eV": 0.0}, "ground_state": {"method": "r²SCAN+rVV10", "program": "dft", "energy_above_hull_meV_per_atom": 0, "band_gap_eV": 0.0, "band_gap_with_spin_orbit_eV": 0.0, "magnetic_order": "none"}, "notes_on_the_results": {"notes": ["The valence and conduction bands overlap, by at least 0.03 eV.", "When HSE06 is made self-consistent with spin–orbit coupling, any gap is still under 0.05 eV.", "The remaining notes are on the crystal's structure and ground state.", "Spin–orbit coupling takes the ground state's density of states at the Fermi level from 0.12 to 0.21 per eV per atom."]}, "run_times": {"this_property": ["HSE06 single point with band energies (3 atoms, 196 k-points, bands at 1 k-point): 18 s on 16 vCPUs (AMD EPYC).", "HSE06+SOC single point with band energies (3 atoms, 196 k-points, bands at 1 k-point): 69 s on 16 vCPUs (AMD EPYC).", "Together these used 23 vCPU-minutes."]}}